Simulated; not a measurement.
{"material": "RuAl(110) on CaZrO₃(001) (orthorhombic perovskite structure)", "family": "metal films on oxides and halides", "design": {"metal": "RuAl(110)", "substrate": "CaZrO3(001)"}, "interface": "RuAl(110) on CaZrO₃(001) (orthorhombic perovskite structure)", "metal_structure": "caesium chloride", "model": "A clean film on a clean face, at 0 K. It is strained to a common cell with at least six of its atoms to a layer, and never to a smaller one or a multiple of that, even where the two lattices match, so it usually meets the face at many different sites. The work of adhesion is the work to part them, or twice the metal's surface energy if that is less. The contact angle follows from it by the Young–Dupré equation.", "method": "r²SCAN+rVV10 with PAW at 450 eV, in the DFT code. The learned potential PET-MAD searched for the face's reconstruction and the film's placing, and DFT relaxed the lowest that it found, with the ceramic's lower half held and the film's outer layers rigid. There is no dipole correction. Each material's crystal and surface energy, and an insulator's band edges, were calculated once beforehand, and aren't among this design's timed runs.", "check_against_measurements": {"summary": "The work of adhesion was compared with published wetting, mostly read at second hand (Harding 1970, Ogino 1973, Li 1992, Gladkikh 2015, and others). Nearly all is of liquid drops, whose works were divided by 0.78, the median ratio of the liquids' measured tensions to the calculated surface energies. On 46 pairs, changes were 0.73 J/m² off, against 0.84 for predicting none, but changes of substrate alone were no better than predicting none, and Fe, Co and Ni on silica came out about 1 J/m² too low. So the least change is supported only for a change of metal. A single contact angle, fitted to all pairs, does better, at 0.60. Pairs that reacted in the laboratory were left out, though some are allowed here, such as Ti on MgO. The angle was not scored, and the height and the barrier are unchecked. Three pairs that were found later, on Y₂O₃ and BaTiO₃, were missed by 0.4 to 0.6 J/m², and leave those figures nearly as they are. Only 16 of the listed crystals were compared, so the rest are unchecked, as are films of Sb, Bi and compounds.", "properties": {"work of adhesion": {"bar": "missed, with an error in a change of 0.73 J/m² where at most 0.45 was allowed, and 73% of signs right where 80% were needed", "least_change_taken_as_resolved": "0.8 J/m²"}}, "failed": {"a work of adhesion's change between two substrates": "an error in a change of 0.68 J/m², against a bar of 0.45 and 0.60 for predicting no change"}}, "known_limit": "The work to part is the strained film's, while the metal's surface energy is the unstrained one. The contact angle, the cap on the work of adhesion and any interface energy therefore mix the two, and may be biased where the strain changes the film's area by over 5%, as it does in this cell. The size of that bias wasn't calculated.", "warnings": ["The film is perfectly ordered, and none of its elements is let gather at a face. Its contact angle is only formal."], "work_of_adhesion_J_per_m2": 1.47, "work_to_part_J_per_m2": 1.47, "work_to_part_before_sides_relax_J_per_m2": 2.05, "work_to_part_by_PET_MAD_J_per_m2": 1.18, "given_back_as_sides_relax_J_per_m2": {"film": 0.26, "ceramic": 0.32}, "contact_angle_degrees": 117, "metal_surface_energy_J_per_m2": 2.7, "ceramic_surface_energy_mean_of_both_faces_J_per_m2": 1.5, "first_layer_above_highest_ceramic_atom_angstrom": 2.25, "first_layer_to_nearest_ceramic_atom": {"Al–O": {"least_angstrom": 1.96, "mean_angstrom": 3.06, "film_atoms": 4, "film_atoms_near_the_least": 1, "near_means_within_angstrom": 0.35}, "Al–Ca": {"least_angstrom": 3.06, "mean_angstrom": 3.47, "film_atoms": 4, "film_atoms_near_the_least": 2, "near_means_within_angstrom": 0.35}, "Al–Zr": {"least_angstrom": 3.3, "mean_angstrom": 4.06, "film_atoms": 4, "film_atoms_near_the_least": 1, "near_means_within_angstrom": 0.35}, "Ru–O": {"least_angstrom": 2.07, "mean_angstrom": 2.66, "film_atoms": 4, "film_atoms_near_the_least": 2, "near_means_within_angstrom": 0.35}, "Ru–Ca": {"least_angstrom": 3.5, "mean_angstrom": 3.67, "film_atoms": 4, "film_atoms_near_the_least": 2, "near_means_within_angstrom": 0.35}, "Ru–Zr": {"least_angstrom": 3.22, "mean_angstrom": 3.25, "film_atoms": 4, "film_atoms_near_the_least": 4, "near_means_within_angstrom": 0.35}}, "in_the_top_angstrom_of_a_cell_of_the_bare_face": "4 O, 2 Ca and 2 Zr", "area_angstrom2": 46.0, "film_principal_strains": [-0.0334, -0.051], "angle_as_laid_between_film_shortest_in_plane_bond_and_face_shortest_repeat_degrees": 54.2, "k_mesh": [5, 3, 1], "electron_barrier_with_HSE06_edges_eV": 2.01, "ceramic_HSE06_gap_on_its_mesh_eV": 5.66, "barrier_range_over_the_middle_atoms_eV": 0.48, "barrier_definition": "The bulk's HSE06 conduction edge, lined up on the electrostatic potential at the slab's middle atoms, less the slab's r²SCAN+rVV10 Fermi level. The range is the span of those atoms' line-ups. That span is between single sites of a thin, relaxed slab, and isn't the mean's error. In 173 test designs the innermost atoms alone moved the mean by at most about 0.25 eV.", "bulk_HSE06_and_r2SCAN_edges_seconds_on_16_CPUs": 69, "crystals": ["CaZrO₃ is indexed in Pnma, with a = 5.755 Å, b = 7.991 Å, c = 5.565 Å, as DFT relaxed it. It started from the Crystallography Open Database's entry 1532747, which PET-MAD relaxed first.", "RuAl is indexed in Pm-3m, with a = 2.977 Å, as DFT relaxed it. It started from the Crystallography Open Database's entry 1527371, which PET-MAD relaxed first."], "structure_relaxed_by_PET_MAD": {"cell_angstrom": [[5.755, 0.0, 0.0], [0.0, 7.991, 0.0], [0.0, 0.0, 29.531]], "elements": ["O", "O", "O", "Ca", "Zr", "Zr", "Ca", "O", "O", "O", "O", "O", "O", "Ca", "Zr", "Zr", "Ca", "O", "O", "O", "O", "O", "O", "Ca", "Zr", "Zr", "Ca", "O", "O", "O", "O", "O", "O", "Ca", "Zr", "Zr", "Ca", "O", "O", "O", "Al", "Al", "Al", "Al", "Ru", "Ru", "Ru", "Ru", "Al", "Al", "Al", "Al", "Ru", "Ru", "Ru", "Ru", "Al", "Al", "Al", "Al", "Ru", "Ru", "Ru", "Ru", "Al", "Al", "Al", "Al", "Ru", "Ru", "Ru", "Ru"], "positions_angstrom": [[4.909, 3.932, 5.5], [4.909, 0.064, 5.5], [2.657, 5.993, 5.687], [0.242, 1.998, 6.229], [3.162, 7.918, 6.335], [3.162, 4.067, 6.335], [0.3, 5.993, 6.01], [2.628, 1.997, 6.313], [1.221, 4.354, 7.431], [1.222, 7.632, 7.431], [3.927, 4.357, 8.133], [3.927, 7.628, 8.133], [5.479, 1.998, 8.465], [2.573, 5.993, 9.084], [0.063, 0.003, 9.065], [0.062, 3.992, 9.065], [3.201, 1.997, 9.221], [0.223, 5.993, 9.666], [1.729, 3.535, 10.206], [1.729, 0.461, 10.206], [4.591, 3.507, 10.785], [4.591, 0.488, 10.784], [3.111, 5.993, 11.328], [0.28, 1.998, 11.844], [2.918, 0.006, 11.917], [2.917, 3.991, 11.917], [5.478, 5.995, 11.936], [2.628, 1.998, 12.529], [1.088, 4.398, 12.931], [1.09, 7.591, 12.932], [4.148, 4.393, 13.545], [4.151, 7.59, 13.542], [5.554, 1.997, 14.295], [3.083, 5.994, 14.848], [0.164, 7.988, 14.71], [0.163, 3.997, 14.708], [3.178, 2.001, 14.757], [5.611, 5.993, 15.394], [2.047, 3.925, 15.389], [2.05, 0.072, 15.389], [0.292, 1.994, 17.633], [0.28, 5.989, 17.304], [3.181, 1.995, 17.818], [3.144, 5.99, 17.827], [1.784, 3.963, 17.411], [1.784, 0.03, 17.413], [-1.159, 3.972, 17.592], [-1.159, 0.017, 17.592], [0.305, 3.992, 19.705], [0.305, -0.001, 19.705], [3.154, 4.002, 19.77], [3.154, -0.012, 19.77], [1.718, 1.995, 19.791], [1.692, 5.991, 19.764], [-1.133, 1.997, 19.795], [-1.118, 5.992, 19.754], [0.289, 1.995, 21.926], [0.289, 5.99, 21.926], [3.167, 1.995, 21.926], [3.167, 5.99, 21.926], [1.728, 3.993, 21.926], [1.728, -0.003, 21.926], [-1.149, 3.993, 21.926], [-1.149, -0.003, 21.926], [0.289, 3.993, 24.031], [0.289, -0.003, 24.031], [3.167, 3.993, 24.031], [3.167, -0.003, 24.031], [1.728, 1.995, 24.031], [1.728, 5.99, 24.031], [-1.149, 1.995, 24.031], [-1.149, 5.99, 24.031]]}, "structure_relaxed_by_DFT": {"cell_angstrom": [[5.755, 0.0, 0.0], [0.0, 7.991, 0.0], [0.0, 0.0, 29.531]], "elements": ["O", "O", "O", "Ca", "Zr", "Zr", "Ca", "O", "O", "O", "O", "O", "O", "Ca", "Zr", "Zr", "Ca", "O", "O", "O", "O", "O", "O", "Ca", "Zr", "Zr", "Ca", "O", "O", "O", "O", "O", "O", "Ca", "Zr", "Zr", "Ca", "O", "O", "O", "Al", "Al", "Al", "Al", "Ru", "Ru", "Ru", "Ru", "Al", "Al", "Al", "Al", "Ru", "Ru", "Ru", "Ru", "Al", "Al", "Al", "Al", "Ru", "Ru", "Ru", "Ru", "Al", "Al", "Al", "Al", "Ru", "Ru", "Ru", "Ru"], "positions_angstrom": [[4.909, 3.932, 5.5], [4.909, 0.064, 5.5], [2.657, 5.993, 5.687], [0.242, 1.998, 6.229], [3.162, 7.918, 6.335], [3.162, 4.067, 6.335], [0.3, 5.993, 6.01], [2.628, 1.997, 6.313], [1.221, 4.354, 7.431], [1.222, 7.632, 7.431], [3.927, 4.357, 8.133], [3.927, 7.628, 8.133], [5.479, 1.998, 8.465], [2.573, 5.993, 9.084], [0.063, 0.003, 9.065], [0.062, 3.992, 9.065], [3.201, 1.997, 9.221], [0.223, 5.993, 9.666], [1.729, 3.535, 10.206], [1.729, 0.461, 10.206], [4.597, 3.509, 10.782], [4.597, 0.486, 10.782], [3.107, 5.993, 11.32], [0.292, 1.997, 11.826], [2.917, 0.006, 11.905], [2.917, 3.989, 11.905], [5.462, 5.992, 11.931], [2.628, 1.997, 12.519], [1.089, 4.406, 12.913], [1.089, 7.58, 12.912], [4.126, 4.422, 13.544], [4.124, 7.563, 13.545], [5.517, 1.997, 14.275], [2.962, 5.992, 14.799], [0.14, 7.984, 14.659], [0.14, 4.001, 14.66], [3.139, 1.996, 14.756], [5.691, 5.992, 15.365], [2.019, 3.891, 15.358], [2.019, 0.101, 15.358], [0.333, 1.997, 17.718], [0.303, 5.992, 17.286], [3.219, 1.996, 17.854], [3.173, 5.992, 17.848], [1.818, 3.966, 17.412], [1.818, 0.027, 17.412], [-1.109, 3.976, 17.692], [-1.109, 0.017, 17.692], [0.338, 3.988, 19.8], [0.338, 0.005, 19.799], [3.178, 4.01, 19.845], [3.178, -0.017, 19.845], [1.752, 1.996, 19.84], [1.714, 5.992, 19.797], [-1.11, 1.996, 19.86], [-1.086, 5.992, 19.785], [0.313, 1.996, 21.976], [0.313, 5.992, 21.976], [3.191, 1.996, 21.976], [3.191, 5.992, 21.976], [1.752, 3.994, 21.976], [1.752, -0.002, 21.976], [-1.125, 3.994, 21.976], [-1.125, -0.002, 21.976], [0.313, 3.994, 24.081], [0.313, -0.002, 24.081], [3.191, 3.994, 24.081], [3.191, -0.002, 24.081], [1.752, 1.996, 24.081], [1.752, 5.992, 24.081], [-1.125, 1.996, 24.081], [-1.125, 5.992, 24.081]]}, "run_times": ["search of a film's placings with PET-MAD (72 atoms): 67 s on 16 vCPUs (AMD EPYC).", "r²SCAN+rVV10 relaxation of a slab, 5 runs (32 to 72 atoms): 49 to 516 s each on 16 vCPUs (AMD EPYC, Intel Xeon).", "r²SCAN+rVV10 levels of a slab (72 atoms): 155 s on 16 vCPUs (Intel Xeon)."]}